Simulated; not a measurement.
{"formula": "Ca2Mg6In3", "space_group": "P-62m", "property": "Bader charges", "method": {"name": "r²SCAN, with Bader's analysis of an all-electron density by linearised augmented plane waves (LAPW), on the structure that was relaxed by PAW", "program": "The DFT code, after a first analysis in the DFT code", "known_error": "LAPW is used since a first analysis by PAW showed a very flat density between the atoms. There a small change of the density can create, remove or multiply the electrons outside the atoms, and the DFT code warns that even a small error or strain can change an atom's charge by over 1 e. We give no figure for LAPW's own error, and these values are for one functional, one volume and one k-mesh, and for its default basis. A larger basis can still change or remove a faint maximum."}, "notes": ["Sites are numbered by element in the order of the structure's list, and are given only where an element's atoms differ by 0.05 e or more.", "A Bader charge is not an oxidation state: in a salt it's usually smaller, and in an alloy it also counts how the atoms share the space.", "Our own script averages the atoms' charges, and gives any maximum of the density on a bond between two like atoms of a non-metal or metalloid to those atoms.", "Electrons between the atoms, as in an electride, count as an atom's unless the density has a maximum there."], "values": {"mean_charges_e": {"Ca": 1.39, "Mg": 1.01, "In": -2.77}, "charges_of_unlike_sites_e": {"Mg1": 0.77, "Mg2": 1.25}, "mean_basin_volumes_Å3": {"Ca": 17.4, "Mg": 13.5, "In": 58.2}, "electrons_outside_the_atoms_per_formula_unit": 0.55}, "structure": {"cell": {"a": 8.517, "c": 4.717}, "sites": [["Ca", "2c", "1/3", "2/3", 0], ["Mg", "3f", 0.2061, 0, 0], ["Mg", "3g", 0.7329, 0, 0.5], ["In", "3g", 0.3983, 0, 0.5]], "relaxed_in": "r²SCAN", "starting_structure": "a calculated one from the Alexandria database"}, "ground_state": {"method": "r²SCAN", "program": "dft", "energy_above_hull_meV_per_atom": 92, "magnetic_order": "none"}, "notes_on_the_results": {"notes": ["The density has maxima away from the nuclei, whose 0.55 electrons per formula unit belong to no atom.", "Those maxima are faint: on the way to a nearby nucleus the density falls by at most 0.089%. The charges of a formula unit's atoms add up to the electrons outside the atoms, and so depend on them too.", "Without the faint maxima, the charge of one of Mg's sites would be about 0.18 e lower, by a rough estimate that shares each maximum equally among its nearest atoms.", "No other run in this record confirms LAPW's figures.", "The basins leave out 2% of the cell, where the density is under 0.001 electrons per bohr³ or belongs to no atom."]}, "run_times": {"this_property": ["r²SCAN single point with Bader charges (11 atoms, 396 k-points): 42 s on 4 vCPUs (AMD EPYC).", "r²SCAN all-electron LAPW single point with Bader charges (11 atoms, 396 k-points): 2.5 min on 4 vCPUs (Intel Xeon).", "Together these used 13 vCPU-minutes."]}}